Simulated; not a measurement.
{"formula": "Al2Te5", "space_group": "C2/m", "property": "phonon spectrum", "method": {"name": "harmonic phonons by finite displacements in r²SCAN+rVV10", "program": "The DFT code for the forces and phonopy 4.13 for the interpolation, with our own scripts for the force constants and sums", "known_error": "In our tests of r²SCAN on insulators without moments, the highest optical frequency at Γ, without any longitudinal shift, was typically 1.3% from the measured one (91 crystals) and the entropy at 298 K 1.2% (62), with nine in ten within about 6 and 4%, but one soft polar mode was 30% too low."}, "notes": ["The force constants are from frozen waves at 14 distinct wavevectors, on a superlattice that is at least 16 Å across.", "The LO–TO splitting is from Born charges and ε∞ found by perturbation theory with r²SCAN.", "The sums over the modes are given whether or not the crystal survives to each temperature, and leave out anharmonicity and thermal expansion.", "An instability between the calculated wavevectors could be missed, as could a weak one to a uniform strain.", "The Debye temperature is that of a Debye spectrum with the same mean frequency, and can lie far from the usual one, which rests on the sound waves.", "The dispersion's lines are in the reciprocal axes of the conventional cell, and run from Γ up to the wave that doubles the primitive cell. A point with * is interpolated, which is least sure for the lowest branches, and can make a real mode imaginary. At ζ = 0 the longitudinal modes have their shift for that direction.", "Wavevectors q are in the reciprocal axes of the conventional cell.", "The values leave out spin–orbit coupling.", "The remaining notes are on the crystal's structure and ground state.", "Without spin–orbit coupling, a narrow gap in r²SCAN+rVV10 of a compound of Sb, Te, Hg or Tl can be too wide as well as too narrow."], "structure": {"cell": {"a": 13.705, "b": 4.168, "c": 9.945, "beta": 126.79}, "sites": [["Al", "4i", 0.3726, 0, 0.5972], ["Te", "2a", 0, 0, 0], ["Te", "4i", 0.182, 0, 0.607], ["Te", "4i", 0.4116, 0, 0.1242]], "relaxed_in": "r²SCAN+rVV10", "starting_structure": "a calculated one from the Materials Project"}, "values": {"has_imaginary_modes": false, "highest_frequency_cm-1": 389, "optical_frequencies_at_gamma_cm-1": [47, 47, 52, 70, 74, 89, 90, 103, 115, 123, 142, 145, 242, 244, 248, 314, 340, 380], "frequencies_at_zone_boundary_cm-1": {"q = (1, 0, 1/2)": [19, 23, 32, 43, 47, 49, 69, 74, 84, 91, 101, 115, 125, 142, 149, 241, 243, 246, 323, 341, 389], "q = (1, 0, 0)": [24, 36, 36, 37, 43, 60, 67, 75, 77, 101, 102, 114, 119, 141, 152, 241, 244, 245, 326, 357, 376], "q = (0, 0, 1/2)": [26, 34, 34, 37, 42, 58, 67, 76, 76, 101, 103, 115, 120, 141, 154, 242, 243, 248, 314, 366, 380], "q = (1/2, 1/2, 0)": [34, 56, 59, 62, 69, 74, 75, 86, 91, 98, 104, 106, 127, 138, 140, 238, 239, 296, 301, 348, 353], "q = (1/2, 1/2, 1/2)": [35, 57, 62, 65, 65, 68, 79, 86, 89, 97, 105, 108, 129, 138, 140, 238, 239, 296, 300, 349, 354]}, "dispersion_cm-1": {"(ζ, 0, 0)": {"ζ = 0": [0, 0, 0, 47, 47, 52, 70, 74, 89, 92, 103, 115, 126, 142, 145, 241, 243, 248, 317, 354, 380], "ζ = 1/4*": [10, 12, 19, 46, 47, 53, 69, 75, 85, 95, 102, 115, 125, 141, 146, 241, 243, 248, 318, 354, 380], "ζ = 1/2": [19, 22, 32, 44, 45, 55, 67, 76, 79, 98, 102, 115, 124, 141, 149, 241, 243, 246, 322, 355, 379], "ζ = 3/4*": [23, 30, 36, 41, 43, 58, 67, 76, 77, 101, 101, 114, 120, 141, 151, 241, 244, 246, 325, 356, 377], "ζ = 1": [24, 36, 36, 37, 43, 60, 67, 75, 77, 101, 102, 114, 119, 141, 152, 241, 244, 245, 326, 357, 376]}, "(0, ζ, 0)": {"ζ = 0": [0, 0, 0, 47, 49, 52, 74, 89, 90, 103, 115, 118, 123, 142, 145, 243, 248, 263, 314, 340, 380], "ζ = 1/4*": [30, 38, 48, 52, 65, 76, 86, 87, 96, 103, 108, 111, 123, 126, 141, 240, 243, 281, 306, 339, 362], "ζ = 1/2": [35, 54, 58, 66, 69, 74, 76, 84, 90, 99, 105, 106, 127, 138, 140, 237, 239, 295, 300, 350, 352], "ζ = 3/4*": [36, 47, 51, 57, 62, 63, 82, 95, 98, 102, 107, 111, 120, 122, 139, 237, 244, 269, 314, 342, 363], "ζ = 1": [24, 36, 36, 37, 43, 60, 67, 75, 77, 101, 102, 114, 119, 141, 152, 241, 244, 245, 326, 357, 376]}, "(0, 0, ζ)": {"ζ = 0": [0, 0, 0, 47, 47, 52, 70, 74, 89, 92, 103, 115, 124, 142, 152, 241, 243, 248, 314, 365, 380], "ζ = 1/8*": [9, 11, 11, 45, 46, 54, 69, 74, 87, 94, 103, 115, 124, 142, 153, 241, 243, 248, 314, 364, 381], "ζ = 1/4*": [17, 21, 23, 42, 44, 56, 69, 75, 83, 97, 103, 115, 122, 142, 153, 242, 243, 248, 314, 364, 382], "ζ = 3/8*": [23, 29, 33, 39, 41, 58, 68, 76, 78, 100, 103, 115, 120, 141, 154, 242, 243, 248, 314, 365, 381], "ζ = 1/2": [26, 34, 34, 37, 42, 58, 67, 76, 76, 101, 103, 115, 120, 141, 154, 242, 243, 248, 314, 366, 380]}}, "density_of_states": {"bin_width_cm-1": 20, "percent_of_modes": [1, 7, 13, 11, 14, 12, 9, 4, 0, 0, 0, 4, 7, 1, 2, 4, 1, 6, 2, 0]}, "mean_frequency_cm-1": 145, "mean_frequency_by_element_cm-1": {"Al": 268, "Te": 96}, "debye_temperature_of_the_mean_frequency_K": 278, "widest_gap_cm-1": 82, "branch_groups": [{"branches": 15, "range_cm-1": [0, 154], "kinetic_energy_percent": {"Te": 95}}, {"branches": 4, "range_cm-1": [236, 326], "kinetic_energy_percent": {"Al": 87, "Te": 13}}, {"branches": 2, "range_cm-1": [337, 389], "kinetic_energy_percent": {"Al": 89, "Te": 11}}], "zero_point_energy_meV_per_atom": 27.0, "vibrational_free_energy_meV_per_atom": {"50 K": 25, "100 K": 19, "200 K": -8, "298 K": -45, "600 K": -202, "1000 K": -471}, "vibrational_entropy_J_per_K_mol_atoms": {"50 K": 7.9, "100 K": 17.9, "200 K": 31.8, "298 K": 41.0, "600 K": 57.9, "1000 K": 70.5}, "isochoric_heat_capacity_J_per_K_mol_atoms": {"50 K": 11.3, "100 K": 17.5, "200 K": 22.1, "298 K": 23.5, "600 K": 24.6, "1000 K": 24.8}, "isochoric_specific_heat_at_298_K_J_per_g_K": 0.238, "mean_on_site_force_constant_N_per_m": {"Al": 127, "Te": 93}, "rms_displacement_along_one_axis_at_298_K_Å": {"Al": 0.129, "Te": 0.13}, "rms_displacement_along_one_axis_at_0_K_Å": {"Al": 0.057, "Te": 0.043}, "rms_displacement_by_axis_at_298_K_Å": {"Al": {"a": 0.132, "b": 0.118, "c": 0.144}, "Te": {"a": 0.137, "b": 0.12, "c": 0.138}}}, "ground_state": {"method": "r²SCAN+rVV10", "program": "dft", "energy_above_hull_meV_per_atom": 0, "magnetic_order": "none"}, "notes_on_the_results": {"notes": ["The optical frequencies at Γ are without the shift of the longitudinal modes, which takes none above the highest.", "The zone's boundary is listed only where a wave doubles the cell. The softest mode there has 92% of its kinetic energy on Te, and moves the atoms mostly along b. Te moves furthest."]}, "run_times": {"this_property": ["r²SCAN+rVV10 single point (7 atoms, 192 k-points): 19 s on 4 vCPUs (AMD EPYC).", "r²SCAN+rVV10 single point, 134 runs: from 8 s (7 atoms, 192 k-points) to 68 s (28 atoms, 48 k-points) on 16 vCPUs, summing to 72 min.", "r²SCAN DFPT permittivity and Born charges with their ground state (7 atoms, 81 k-points, 192-point k-mesh for the density and further k-points of its own for the field's response): 43 s on 16 vCPUs (AMD EPYC).", "phonopy, phonon spectrum and thermal properties from given force constants (7 atoms): 3 s on 4 vCPUs (AMD EPYC).", "phonopy, phonon density of states from given force constants (7 atoms): 2 s on 4 vCPUs (AMD EPYC).", "phonopy, phonon dispersion from given force constants (7 atoms): 2 s on 4 vCPUs (AMD EPYC).", "Together these used 20 vCPU-hours."]}}